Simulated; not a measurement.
{"formula": "CsRb3Cu2As2", "space_group": "Pm", "property": "electric field gradients and quadrupole couplings", "method": {"name": "r²SCAN+rVV10", "program": "dft", "known_error": "In our tests on 74 crystals, 83 quadrupole couplings of various elements lay typically 10% from the measured ones, and within 25% four times in five, though small ones can be far off."}, "notes": ["The gradients are for atoms at rest. Vzz is the tensor's principal value of largest size. A coupling is the size of eQVzz/h, for the isotope's tabulated quadrupole moment Q (Stone, IAEA, INDC(NDS)-0833, 2021). A site's number counts its element's sites in the structure's order.", "The remaining notes are on the crystal's structure and ground state.", "The gap in r²SCAN+rVV10 is typically 20 to 30% too narrow, by our tests."], "values": {"sites": {"Cs": {"Vzz_1e21_V_per_m2": -8.25, "asymmetry": 0.22, "isotope": "133Cs", "quadrupole_coupling_size_MHz": 0.684, "highest_NQR_line_MHz": 0.146}, "Rb1": {"Vzz_1e21_V_per_m2": -2.04, "asymmetry": 0.25, "isotope": "87Rb", "quadrupole_coupling_size_MHz": 6.57, "highest_NQR_line_MHz": 3.32}, "Rb2": {"Vzz_1e21_V_per_m2": -4.2, "asymmetry": 0.19, "isotope": "87Rb", "quadrupole_coupling_size_MHz": 13.6, "highest_NQR_line_MHz": 6.82}, "Rb3": {"Vzz_1e21_V_per_m2": -1.47, "asymmetry": 0.26, "isotope": "87Rb", "quadrupole_coupling_size_MHz": 4.73, "highest_NQR_line_MHz": 2.39}, "Cu": {"Vzz_1e21_V_per_m2": -9.29, "asymmetry": 0.08, "Vzz_axis": "towards a neighbouring As", "isotope": "63Cu", "quadrupole_coupling_size_MHz": 49.4, "highest_NQR_line_MHz": 24.7}, "As1": {"Vzz_1e21_V_per_m2": -3.03, "asymmetry": 0.3, "isotope": "75As", "quadrupole_coupling_size_MHz": 22.8, "highest_NQR_line_MHz": 11.6}, "As2": {"Vzz_1e21_V_per_m2": -1.59, "asymmetry": 0.69, "isotope": "75As", "quadrupole_coupling_size_MHz": 12.0, "highest_NQR_line_MHz": 6.43}}}, "structure": {"cell": {"a": 6.258, "b": 6.115, "c": 6.878, "beta": 108.99}, "sites": [["Cs", "1a", 0, 0, 0], ["Rb", "1a", 0.3494, 0, 0.6774], ["Rb", "1b", 0.0812, 0.5, 0.3454], ["Rb", "1b", 0.7392, 0.5, 0.6708], ["Cu", "2c", 0.5464, 0.2516, 0.177], ["As", "1a", 0.7524, 0, 0.4175], ["As", "1b", 0.3351, 0.5, 0.9368]], "relaxed_in": "r²SCAN+rVV10", "starting_structure": "a calculated one from the Open Quantum Materials Database"}, "ground_state": {"method": "r²SCAN+rVV10", "program": "dft", "energy_above_hull_meV_per_atom": 5, "magnetic_order": "none"}, "notes_on_the_results": {"notes": ["Among the atoms of Cu, Vzz lies along 2 different directions.", "By Löwdin's projections, Cu's d orbitals hold 9.80 electrons, and dxy + dx²−y² − (dxz + dyz)/2 − dz² is +0.13, with z along the axis of Vzz. These counts move charge from anions to cations, so they compare only between sites with like neighbours, and to about 0.03 electron. A positive imbalance makes Vzz more positive, but uneven p orbitals, which aren't counted, often outweigh it."]}, "run_times": {"this_property": ["r²SCAN+rVV10 single point with electric field gradients (8 atoms, 150 k-points): 66 s on 4 vCPUs (Intel Xeon).", "r²SCAN+rVV10 single point (8 atoms, 150 k-points): 67 s on 4 vCPUs (Intel Xeon).", "Together these used 8.9 vCPU-minutes."]}}